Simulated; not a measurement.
{"formula": "NaCa2TcN4", "space_group": "Pmn2_1", "property": "spin–orbit splittings at the band edges", "method": {"name": "r²SCAN with spin–orbit coupling", "program": "dft", "known_error": "In our tests on 11 semiconductors with no atom heavier than tellurium, r²SCAN's split-off energies were typically 5% under the measured ones (in Carrier and Wei, arXiv:cond-mat/0403409), while its gaps are usually too narrow, and its spin splittings have had only one test against measurement (Sakano et al., arXiv:1205.3005)."}, "notes": ["The bands, and so the gap, were made self-consistent with spin–orbit coupling, with no atom moved.", "Coordinates of k are in the reciprocal axes of the conventional cell.", "The remaining notes are on the crystal's structure and ground state.", "The gap in r²SCAN is typically 20 to 30% too narrow, by our tests."], "values": {"r²SCAN_gap_without_the_coupling_eV": 2.5, "r²SCAN_gap_with_the_coupling_eV": 2.48, "valence_top_at": "zone-boundary point k = (0.5, 0, 0.5)", "conduction_bottom_at": "zone-boundary point k = (0.5, 0.5, 0.5)", "valence_spin_splitting_meV": 0, "conduction_spin_splitting_meV": 0, "conduction_spin_splitting_coefficient_α_eV_Å": "under 0.05"}, "structure": {"cell": {"a": 7.977, "b": 6.236, "c": 5.169}, "sites": [["Na", "2a", 0, 0.1735, 0], ["Ca", "4b", 0.2432, 0.3088, 0.5002], ["Tc", "2a", 0, 0.8213, 0.4477], ["N", "2a", 0, 0.1021, 0.5374], ["N", "2a", 0, 0.8171, 0.1053], ["N", "4b", 0.1951, 0.6852, 0.5352]], "relaxed_in": "r²SCAN", "starting_structure": "a calculated one from the Alexandria database"}, "ground_state": {"method": "r²SCAN", "program": "dft", "energy_above_hull_meV_per_atom": 0, "magnetic_order": "none"}, "notes_on_the_results": {"notes": ["Without the coupling, neither edge is a threefold level that lies clear of the other bands, so no split-off energy is given.", "Spins at the valence edge: the band's two branches lie within 1 meV of each other. At the zone-boundary point k = (0.5, 0, 0.5) the level is fourfold, or nearly, so no one linear coefficient describes it.", "Spins at the conduction edge: the band's two branches lie within 1 meV of each other. Near the zone-boundary point k = (0.5, 0.5, 0.5) they have no splitting that is linear in k, or one with a coefficient under 0.05 eV Å. The fit gives about 0.009, which is too small to be resolved here."]}, "run_times": {"this_property": ["r²SCAN+SOC single point with band energies (16 atoms, 36 k-points, with a search for the band edges over many further k-points): 96 s on 16 vCPUs (Intel Xeon)."]}}